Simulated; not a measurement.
{"formula": "Sr2CrO4", "space_group": "P2_1/c", "property": "magnetic ground state among collinear orders", "method": {"name": "r²SCAN+U (U = 1 eV on Cr)", "program": "dft", "known_error": "On oxides and halides with a U in our tests, it told rightly whether a magnet has a net moment or is an antiferromagnet in 158 of 184, missed measured ordered moments by 0.3 μB on average, and gave an order to 10 of 11 that really have none. Its competing phases and elements may have used any of our builds. Put on one zero, their energies agreed within 0.13 meV per atom in nine of ten, but about one magnetic run in fifty ended in another state."}, "notes": ["The moments are spins alone, and a site's is that within a sphere whose radius is about 0.4 of its atom's shortest bond.", "In our tests on oxides, the gap in r²SCAN with a U missed measured ones by 0.5 eV on average, and was about as often too wide as too narrow."], "caution": "Some of these results are doubtful; see the notes after them.", "values": {"magnetic_order": "antiferromagnetic", "kind_of_order_is_decided_in_this_method": true, "net_moment_μB_per_formula_unit": 0.0, "site_moments_μB": {"Cr": [1.47, -1.47]}, "list_of_orders": [{"order": "spins opposed in none of the Cr–Cr pairs at 4.34 Å, all at 4.83 Å and all at 4.89 Å", "energy_meV_per_magnetic_atom": -0.9}, {"order": "the ground state's order (spins opposed in all of the Cr–Cr pairs at 4.34 Å, all at 4.83 Å and all at 4.89 Å)", "energy_meV_per_magnetic_atom": -0.8}, {"order": "spins opposed in all of the Cr–Cr pairs at 4.34 Å, none at 4.83 Å and half at 4.89 Å", "energy_meV_per_magnetic_atom": -0.5}, {"order": "spins opposed in none of the Cr–Cr pairs at 4.34 Å, none at 4.83 Å and half at 4.89 Å", "energy_meV_per_magnetic_atom": -0.5}, {"order": "parallel spins", "energy_meV_per_magnetic_atom": 0}]}, "structure": {"cell": {"a": 5.847, "b": 7.237, "c": 11.017, "beta": 116.19}, "sites": [["Sr", "4e", 0.0166, 0.0035, 0.3004], ["Sr", "4e", 0.2937, 0.6498, 0.5669], ["Cr", "4e", 0.3524, 0.2144, 0.5837], ["O", "4e", 0.1445, 0.167, 0.1373], ["O", "4e", 0.2666, 0.1688, 0.9257], ["O", "4e", 0.2706, 0.5175, 0.0609], ["O", "4e", 0.3221, 0.7499, 0.3076]], "relaxed_in": "r²SCAN+U (U = 1 eV on Cr)", "starting_structure": "a guess, made by putting other elements into a known structure and scaling its cell"}, "ground_state": {"method": "r²SCAN+U", "program": "dft", "energy_above_hull_meV_per_atom": 5}, "notes_on_the_results": {"notes": ["By their coarse meshes of k-points, the list's energies can be several meV off.", "The lowest orders that were compared lie within 1 meV per magnetic atom of each other, so in this method the crystal would order only below about 10 K, if at all, unless other pairs of spins couple more strongly.", "The crystal's relaxation moved far from the starting structure.", "The crystal lies 5 meV per atom above another structure of this formula, a measured one (COD 1539958) in space group Pna2_1.", "Spins are opposed in all of the Cr–Cr pairs at 4.34 Å and in all at 4.83 Å. The spins form alternating (010) layers, 3.6 Å apart.", "This is the lowest state found from 14 collinear starts. The list's distances and energies, per Cr, are from rougher runs with fewer k-points, on the structure relaxed from parallel spins. With the full k-points, and relaxed only where that promised a gain, this state lies 0.8 meV per Cr below parallel spins. Relaxing this order promised next to no gain, so its structure is the one to which the parallel start relaxed. The order that is lowest in the list has no final run to set against this one, so the pattern of the opposed spins is in doubt. The list leaves out further states, from −0.4 up.", "The electrons with a U may settle in several states, and this is the lowest that a search found in this cell."]}}